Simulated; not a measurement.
{"formula": "Lu3AlO6", "space_group": "Cmc2_1", "property": "point defect", "of": {"defect": "interstitial Al"}, "method": {"name": "HSE06 supercell at one k-point, with the atoms held where r²SCAN left them after a search in PBEsol, and corrected for its size", "program": "VASP 6.6.1, with our DFT code for the band gap and the permittivities, and pydefect 0.10.1 for the correction"}, "notes": ["Charges from +3 to −1 were calculated, in a supercell of 80 atoms whose images lie 10.1 Å apart. There, at one mean-value k-point, away from Γ, VASP relaxed twelve defect structures with PBEsol, and then, with r²SCAN, the best at each charge that the defect held. A relaxation stops, often at its first step in the second functional, once it is predicted to gain under 4 meV more in the first or 8 meV in the second, and that gain is counted. One that runs out of steps may have up to 50 meV left. The size correction (after Kumagai and Oba) uses a static permittivity of 12.8 to 13.6 by axis.", "VASP then ran HSE06 on six of the defect's structures and on the perfect cell, with the atoms held. Those are the states that were stable in r²SCAN or might become so, and the hybrid hasn't tested any other charge. The valence-band top is the perfect cell's highest level, moved by r²SCAN's step from its k-point to the true top, and the gap of 5.8 eV is HSE06's by our DFT code.", "Each charge's spin was chosen at a k-point that splits degenerate levels, and in PBEsol unless another came close there, so a higher one may be the true one. Only its likeliest places were calculated, so a lower one may have been missed. Only the nearest neighbours are listed, so longer bonds may be left out.", "The remaining notes are on the crystal's structure and ground state.", "The gap in r²SCAN is typically 20 to 30% too narrow, by our tests."], "caution": "Some of these results are doubtful; see the notes after them.", "structure": {"cell": {"a": 8.642, "b": 10.806, "c": 5.269}, "sites": [["Lu", "4a", 0, 0.1023, 0], ["Lu", "8b", 0.192, 0.3947, 0.0486], ["Al", "4a", 0, 0.3049, 0.5818], ["O", "4a", 0, 0.2852, 0.2499], ["O", "4a", 0, 0.4572, 0.7091], ["O", "8b", 0.1553, 0.2367, 0.7508], ["O", "8b", 0.1609, 0.0178, 0.2749]], "relaxed_in": "r²SCAN", "starting_structure": "a calculated one from the Materials Project"}, "values": {"host_band_gap_eV": 5.79, "stable_charges": [3, 1, 0], "transition_levels": [{"charges": "+3/+1", "above_valence_band_eV": 4.15, "below_conduction_band_eV": 1.64}, {"charges": "+1/0", "above_valence_band_eV": 5.26, "below_conduction_band_eV": 0.53}]}, "ground_state": {"method": "r²SCAN", "program": "our DFT code", "energy_above_hull_meV_per_atom": 30, "magnetic_order": "none"}, "notes_on_the_results": {"notes": ["As the Fermi level rises through the gap, the defect's charge goes from +3 to +1, then 0. (+3/+1) lies 4.15 eV above the valence-band top and 1.64 eV below the conduction-band bottom. It takes more than one electron at once (negative U), and there the charge +2 lies 0.16 eV higher. (+1/0) lies 5.26 eV above the valence-band top and 0.53 eV below the conduction-band bottom. No negative state was found to be stable in the gap (though the crossing (0/−1) lies only 0.02 eV inside the conduction band).", "Counting from the valence-band top, the study from r²SCAN's energies, in the same gap, has (+3/+2) at 3.91 eV; (+2/+1) unsettled at 4.26 eV; (+1/0) at 5.09 eV. That study's energy at a charge of +2 isn't plain r²SCAN's, whose self-interaction tends to spread a carrier. The trapped electron's energy is taken from its orbital, as calculated in the same structure without that carrier. Not all of that study's levels are settled.", "At a charge of +3, it has 5 O at 1.83 to 1.98 Å. At a charge of +1, it has 3 O at 1.79 to 1.85 Å. At a charge of 0, with one unpaired electron and 56% of the atoms' spin on one Lu, it has 3 O at 1.84 to 1.87 Å.", "With self-interaction taken out, the study in r²SCAN traps an electron 1.89 eV from the conduction-band bottom, at a charge of +2. Methods can differ by half an eV or more on such a carrier, even on one structure.", "HSE06 often makes so wide a gap too narrow, by a few tenths of an eV or, in the widest, by over 2 eV, so levels may lie further from one edge or both than is given, and one just inside the true gap may be missed."], "on_the_method": {"known_error": "This sort of defect wasn't checked systematically, but donors' levels deeper than 0.1 eV were 0.3 eV from measured ones on average, and anion vacancies' 0.5 eV."}}, "run_times": {"this_property": ["Our DFT code, r²SCAN single point (20 atoms, 48 k-points): 12 s on 4 vCPUs (AMD EPYC).", "Our DFT code, HSE06 single point with band energies (20 atoms, 36 k-points, bands at 1 k-point): 77 s on 16 vCPUs (AMD EPYC).", "Our DFT code, r²SCAN single point with band energies (20 atoms, 90 k-points, bands at 4 k-points): 28 s on 4 vCPUs (AMD EPYC).", "Our DFT code, r²SCAN DFPT Γ-point phonons, permittivity and Born charges with their ground state (20 atoms, 48 k-points, further k-points of its own for the field's response): 64 s on 16 vCPUs (AMD EPYC).", "pydefect, finite-size charge corrections, 25 runs: 2 to 7 s each on 4 vCPUs, summing to 79 s.", "Its runs, timed or not, include those on the perfect crystal, and the semilocal search for the defect's structures."]}}